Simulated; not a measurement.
{"formula": "CaPtAs", "space_group": "I4_1md", "property": "orbital make-up of the electronic states", "method": {"name": "r²SCAN, with Löwdin's projections of the states", "program": "our DFT code", "known_error": "In our tests on 61 crystals, our DFT code and VASP agreed within 0.05 eV on a centre and 1 point on a share nine times in ten, but another choice of orbitals often changes a share by 10 to 60% of itself, and typically moves a centre by 0.1 eV, or by 0.3 for an early metal's d and 0.7 for a metal's p."}, "notes": ["Our DFT code projects the states on free atoms' orbitals, made orthogonal by Löwdin's method, and our own script averages over energy, so counts and shares are approximate.", "A shell's centre is the mean energy of the middle 80% of its filled states, over all its element's atoms, and its marks are the means around their 10% and 90% points. Its count includes its share of the bonds, so a formally empty shell has one too.", "Energies are from the Fermi level, and states are counted down to −12 eV, or −17 for As 4s and As 4p. A shell may have gaps between its marks, so its centre is a mean and needn't be a level. Weight in a distant band can pull a mark far out, and the centre too.", "Densities of states are of both spins, and are converged to about 5%, except beside narrow peaks and in dips. Those at the Fermi level are averaged over about 0.1 eV, so beside a steep edge they take in its tail.", "The rest of the states lies in shells that aren't named, such as most elements' outer s, or in no orbital, as between the atoms. Most metals' empty p shells aren't projected on, so their neighbours' counts and shares take in part of that weight.", "The empty d shell of Ca is projected on for the shares, and not for the counts.", "The d shell of Ca is wide enough to take in part of the neighbours' states, so its weight at the Fermi level can be too high.", "These states are calculated without spin–orbit coupling, which would split Pt 5d."], "structure": {"cell": {"a": 4.193, "c": 43.923}, "sites": [["Ca", "4a", 0, 0, 0], ["Ca", "4a", 0, 0, 0.1663], ["Ca", "4a", 0, 0, 0.3328], ["Pt", "4a", 0, 0, 0.5276], ["Pt", "4a", 0, 0, 0.6936], ["Pt", "4a", 0, 0, 0.8613], ["As", "4a", 0, 0, 0.4721], ["As", "4a", 0, 0, 0.6385], ["As", "4a", 0, 0, 0.8057]], "relaxed_in": "r²SCAN", "starting_structure": "a calculated one from the Materials Project"}, "values": {"filled_shells": {"Pt 5d": {"electrons_per_atom": 9.2, "centre_eV": -3.36, "lower_mark_eV": -5.3, "upper_mark_eV": -1.5}, "As 4s": {"electrons_per_atom": 1.7, "centre_eV": -11.55, "lower_mark_eV": -12.2, "upper_mark_eV": -6.0}, "As 4p": {"electrons_per_atom": 4.1, "centre_eV": -3.5, "lower_mark_eV": -5.9, "upper_mark_eV": -0.6}}, "states_at_the_fermi_level_per_eV_per_atom": 0.35, "mean_states_per_eV_per_atom_in_ranges_from_the_fermi_level": {"−1.5 to 0 eV": 0.56, "−0.3 to 0 eV": 0.41, "0 to 0.3 eV": 0.32, "0 to 1.5 eV": 0.3}, "shares_at_the_fermi_level_percent": {"As 4p": 44, "Pt 5d": 30, "Ca 3d": 16, "As 4s": 2, "the rest": 7}, "states_at_the_fermi_level_per_eV_per_atom_of_its_element": {"Ca 3d": 0.17, "Pt 5d": 0.32, "As 4s": 0.021, "As 4p": 0.47}}, "ground_state": {"method": "r²SCAN", "program": "our DFT code", "energy_above_hull_meV_per_atom": 7, "magnetic_order": "none"}, "notes_on_the_results": {"notes": ["Within 1.5 eV of the Fermi level the density of states, per eV and atom and averaged over about 0.1 eV, is highest (0.64) at −0.80 eV. Within 1.5 eV of the Fermi level it is lowest (0.22) at the upper end of that range.", "The remaining notes are on the crystal's structure and ground state.", "The crystal lies 7 meV per atom above another structure of this formula, one from Alexandria in space group I4_1md too but with its atoms arranged differently."]}, "run_times": {"this_property": ["Our DFT code, r²SCAN single point with density of states, 2 runs (18 atoms, 9×9×9 k-mesh, 16×16×16 k-mesh for the density of states): 3.8 to 3.9 min each on 16 vCPUs (AMD EPYC).", "Of these, the runs added for the analysis of the shells (methods run: r²SCAN) used 61 vCPU-minutes.", "Of these, the runs added for the analysis of the Fermi level (methods run: r²SCAN) used 63 vCPU-minutes.", "A calculation may also rest on runs that weren't added for it."]}}